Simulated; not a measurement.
{"formula": "BeP2", "space_group": "C2/c", "property": "barrier to an ion's migration", "of": {"ion": "Be", "charge": 2, "mechanism": "interstitial", "path": "the easiest"}, "method": {"name": "r²SCAN in a supercell, on paths from nudged elastic bands in the learned potential PET-MAD", "program": "The DFT code, with UPET 0.3.1 and ASE 3.30 for the paths", "known_error": "For insulators' own interstitials we have compared only four barriers with measurements, and plain r²SCAN was 0.2 to 0.4 eV too low for F in three fluorites, and 0.06 for Ag in AgBr."}, "notes": ["The barrier is the least energy, above the lowest form of one isolated interstitial, at which the hops that were found join into an endless path. The energy to make the interstitial, its binding to other defects, and zero-point motion are left out.", "The potential's own values, the hops' lengths and the size corrections come from structures that the learned potential PET-MAD relaxed and DFT didn't. The potential was trained on r²SCAN, and has no notion of charge.", "Each energy has its own size correction, for the strain between the defect and its periodic copies, which the potential finds in a cell of 288 atoms.", "Fixed settings of the search for hops, unless a run says otherwise: BFGS relaxes the defect's forms to 0.015 eV/Å or for 150 steps, whichever comes first. A band starts with 5 to 9 images between its ends, and has springs of 1 eV/Å² and the improved tangent. FIRE moves it to 0.3 eV/Å or for 25 steps, and then, with its top image climbing and looser limits for the others, to 0.04 eV/Å or for 80 steps. A band that passes a resting place is split there. A top image that hasn't settled is then moved on its own, by BFGS. A hop is given up if its ends relax to other places, if over 0.12 eV/Å is left on its top image, or if an atom jumps over 2.2 Å between images. In a larger cell BFGS relaxes each form and saddle to 0.01 eV/Å or for 110 steps, with a saddle kept from moving along its band. Any band still running 120 minutes into the search is stopped, and so is any relaxation at 180 minutes.", "Fixed settings of DFT's correction of a hop: it takes up to 10 quasi-Newton steps, which start from the potential's force constants and move no atom over 0.2 Å. They end once the next is predicted to change the energy by under 0.02 eV, or 0.06 after the last that is allowed, and that change is added. A saddle whose first forces reach 0.15 eV/Å (rms) is also tested by a step off it, if any step is left."], "caution": "Some of these results are doubtful; see the notes after them.", "structure": {"cell": {"a": 10.041, "b": 10.04, "c": 7.923, "beta": 108.42}, "sites": [["Be", "8f", 0.0835, 0.1864, 0.0765], ["Be", "8f", 0.1703, 0.4394, 0.4269], ["P", "4e", 0, 0.067, 0.25], ["P", "4e", 0, 0.5578, 0.25], ["P", "8f", 0.0807, 0.312, 0.5796], ["P", "8f", 0.1659, 0.064, 0.9158], ["P", "8f", 0.2462, 0.3122, 0.2531]], "relaxed_in": "r²SCAN", "starting_structure": "a calculated one from the Materials Project"}, "values": {"barrier_eV": 0.55, "path_crosses_the_crystal": "along ⟨110⟩, or along a like direction in a separate row", "hops_calculated_in_DFT": [{"between": "form B and form C", "length_Å": 2.41, "saddle_above_the_lowest_form_eV": 0.42}, {"between": "form B and form E", "length_Å": 2.23, "saddle_above_the_lowest_form_eV": 0.46}, {"between": "form C and form C", "length_Å": 2.05, "direction": "along ⟨111⟩", "saddle_above_the_lowest_form_eV": 0.52}, {"between": "form E and form E", "length_Å": 2.04, "saddle_above_the_lowest_form_eV": 0.55}, {"between": "form D and form C", "length_Å": 2.1, "saddle_above_the_lowest_form_eV": 0.59}, {"between": "form D and form E", "length_Å": 2.09, "saddle_above_the_lowest_form_eV": 0.61}], "energy_above_the_lowest_form_eV": {"form B": 0.0, "form A": 0.02, "form D": 0.19, "form C": 0.24, "form E": 0.29}, "neighbours_of_the_moving_ion": {"at_the_limiting_saddle": "4 P at 2.17 Å and 2 Be at 2.16 Å", "nearest_other_atom_there": "P at 3.24 Å", "nearest_P_there_had_they_not_moved": "2.07 to 2.11 Å"}, "size_correction_in_the_barrier_eV": 0.01, "by_the_learned_potential_alone": {"barrier_eV": 0.43, "energies_along_the_limiting_hop_without_size_correction_eV": [0.15, 0.26, 0.39, 0.43, 0.39, 0.27, 0.15], "limiting_hop_bows_by_Å": 0.0}}, "ground_state": {"method": "r²SCAN", "program": "dft", "energy_above_hull_meV_per_atom": 0, "magnetic_order": "none"}, "notes_on_the_results": {"notes": ["The supercell has 48 atoms and repeats every 9.4 Å, with the crystal's lattice held. The interstitial is made by adding Be²⁺, against a uniform background charge, so no polaron goes with it.", "As the potential relaxes it, without DFT, the interstitial can rest in several forms. Form A is at (0.00, 0.31, 0.25), with 6 P at 2.45 Å and 4 Be at 2.27 to 2.31 Å. Form B, which is 0.02 eV higher, is at (0.24, 0.57, 0.26), with 6 P at 2.24 to 2.61 Å and 3 Be at 2.22 to 2.53 Å. Form C, which is 0.10 eV higher, is at (0.07, 0.07, 0.57), with 6 P at 2.23 to 2.43 Å and 1 Be at 2.09 Å. Form D, which is 0.12 eV higher, is at (0.00, 0.19, 0.75), with 4 P at 2.19 Å and 2 Be at 2.48 Å. Form E, which is 0.15 eV higher, is at (0.16, 0.70, 0.43), with 6 P at 2.24 to 2.43 Å and 1 Be at 2.10 Å. Form F, which is 0.28 eV higher, is at (0.31, 0.66, 0.07), with 6 P at 2.27 to 2.41 Å and 1 Be at 2.01 Å. Form G, which is 0.30 eV higher, is at (0.10, 0.46, 0.07), with 6 P at 2.29 to 2.36 Å and 1 Be at 2.01 Å.", "For 1 of the other forms, DFT's energy is that of a structure which the potential relaxed and DFT didn't, since DFT's forces on it were already small.", "On the potential's interstitial and saddle, r²SCAN found forces of 0.11 eV/Å (rms). Relaxing them in r²SCAN moved atoms by up to 0.09 Å. That took 2 steps for the interstitial and 1 step for the saddle.", "Joining hops into one network in all three directions takes 0.59 eV, by a calculation that rests partly on structures which only the potential relaxed.", "In the supercell the potential has 0.43 eV for the saddle that limits its own easiest path, and on the same structures, with no atom moved, a second potential, PET-OMat, has 0.47 eV.", "The search follows a limited number of forms and hops, and can miss a lower path. Of 24 candidate hops, 14 were followed to a saddle.", "The remaining notes are on the crystal's structure and ground state.", "At its size, the gap in r²SCAN is typically 20 to 40% too narrow, by our tests, and can be under half the real one."]}, "run_times": {"this_property": ["The learned potential PET-MAD, relaxations and nudged elastic bands for an interstitial's hops (49 atoms, at least 14 paths, minima and saddles relaxed again with 289 atoms): 2.9 min on 16 vCPUs (Intel Xeon).", "The learned potential PET-MAD, finite-difference Hessian to precondition DFT's steps, 11 runs (49 atoms): 26 to 30 s each on 4 vCPUs (AMD EPYC), summing to 5.1 min.", "r²SCAN single point, 22 runs (49 atoms, 1 k-point, charged cell): 5 to 11 s each on 4 vCPUs (AMD EPYC), summing to 2.8 min.", "Together these used 78 vCPU-minutes."]}}